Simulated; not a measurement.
{"formula": "Ag7PS6", "space_group": "P2_13", "property": "surface energy and band edges", "of": {"face": "(1 0 0)", "termination": "Ag (out of Ag2S), with AgS (out of Ag2S) at 0.27 Å, Ag at 0.87 Å, Ag at 1.15 Å, 4 S at 1.53 Å, Ag at 1.70 Å, S at 2.36 Å, Ag at 2.44 Å, Ag at 2.55 Å, 2 P at 2.72 Å, Ag at 2.89 Å, Ag at 3.00 Å, S at 3.08 Å, Ag at 3.75 Å, 4 S at 3.91 Å, Ag at 4.29 Å, Ag at 4.57 Å, Ag2S at 5.19 Å, Ag2S at 5.47 Å and Ag at 6.09 Å beneath it as cut"}, "method": {"name": "r²SCAN on a slab", "program": "dft"}, "notes": ["The cut isn't flat, but goes round some atoms.", "The slab is bare and stoichiometric. A learned potential (PET-OMat) chose its cut and starting positions, from which r²SCAN relaxed it, with its middle held.", "The remaining notes are on the crystal's structure and ground state.", "r²SCAN puts Cu's and Ag's filled d levels too high, so such a compound's gap is typically 0.6 to 1.1 eV too narrow, and can close."], "caution": "Some of these results are doubtful; see the notes after them.", "structure": {"cell": {"a": 10.433}, "sites": [["Ag", "4a", 0.0983, 0.0983, 0.0983], ["Ag", "12b", 0.016, 0.3499, 0.3226], ["Ag", "12b", 0.0265, 0.762, 0.7608], ["P", "4a", 0.4982, 0.4982, 0.4982], ["S", "4a", 0.2317, 0.2317, 0.2317], ["S", "4a", 0.6132, 0.6132, 0.6132], ["S", "4a", 0.9655, 0.9655, 0.9655], ["S", "12b", 0.1065, 0.6219, 0.1153]], "relaxed_in": "r²SCAN", "starting_structure": "a calculated one from the Materials Project", "slab": {"atoms": 112, "thickness_A": 20.9, "surface_cell": {"a": 10.43, "b": 10.43, "gamma": 90.0}}}, "values": {"surface_energy_J_per_m2": null, "ionisation_energy_eV": null, "electron_affinity_eV": null}, "ground_state": {"method": "r²SCAN", "program": "dft", "energy_above_hull_meV_per_atom": 0, "magnetic_order": "none"}, "notes_on_the_results": {"notes": ["More than 3.5 Å below the face, neighbouring atoms move 0.7 Å against each other as the slab relaxes, so it may no longer be a piece of this crystal. So its figures are unreliable, and none is given as a value.", "The cut breaks 12.9 Ag–S (2.51 to 2.78 Å) bonds per nm², besides 3.7 Ag–Ag (2.95 to 2.99 Å) and 1.8 Ag–S (3.08 Å) contacts, for the two new faces together."], "on_the_method": {"known_error": "None applies, since it gives no value."}}, "run_times": {"this_property": ["The learned potential PET-OMat, first guess at the structure, which DFT may not use (56 atoms): 18 s on 4 vCPUs (AMD EPYC).", "The learned potential PET-OMat, screening and relaxations of candidate slabs, 4 runs: from 3.5 min (at most 128 atoms, 1 face) to 7.0 min (at most 200 atoms, 4 faces) on 16 vCPUs, summing to 19 min.", "r²SCAN relaxation in a fixed cell, 9 runs (4 k-points, cell with vacuum): from 78 s (56 atoms, 6 steps) to 7.4 min (112 atoms, 12 steps) on 16 vCPUs (Intel Xeon), summing to 36 min.", "r²SCAN single point, 16 runs: from 17 s (56 atoms, 4 k-points, cell with vacuum) to 10 min (56 atoms, 176 k-points) on 16 vCPUs, summing to 37 min.", "r²SCAN single point, 3 runs (56 atoms): from 66 s (16 k-points) to 2.1 min (12 k-points) on 4 vCPUs (Intel Xeon), summing to 5.0 min.", "r²SCAN single point with band energies, 5 runs: from 58 s (56 atoms, 3×3×3 k-mesh, bands at 1 k-point) to 18 min (168 atoms, 4 k-points, bands at 12 k-points, cell with vacuum) on 16 vCPUs (Intel Xeon), summing to 37 min.", "r²SCAN single point with band energies (56 atoms, 2×2×2 k-mesh, bands at 1 k-point): 57 s on 4 vCPUs (Intel Xeon).", "HSE06 single point with band energies (56 atoms, 4 k-points, bands at 2 k-points): 1.7 min on 32 vCPUs (Intel Xeon).", "HSE06 single point, 3 runs (cell with vacuum): from 3.9 min (112 atoms, 1 k-point) to 8.8 min (112 atoms, 2 k-points) on 16 vCPUs (Intel Xeon), summing to 17 min.", "Together these used 40 vCPU-hours.", "These runs were for 6 cuts of its faces together."]}}